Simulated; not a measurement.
{"formula": "SrAg2GeSe2S2", "space_group": "C2", "property": "Bader charges", "method": {"name": "r²SCAN, with Bader's analysis of the density", "program": "our DFT code", "known_error": "In our tests on over 100 crystals, our DFT code's and VASP's mean charges of an element differed by 0.01 e in the median, and by about 0.3 e at most, in perchlorates, where our DFT code's match a calculation with all the electrons."}, "notes": ["A Bader charge is not an oxidation state: in a salt it's usually smaller, and in an alloy it also counts how the atoms share the space.", "Our own script averages the atoms' charges, and gives any maximum of the density on a bond between two like atoms of a non-metal or metalloid to those atoms.", "The remaining notes are on the crystal's structure and ground state.", "r²SCAN puts Cu's and Ag's filled d levels too high, so such a compound's gap is typically 0.6 to 1.1 eV too narrow, and can close."], "structure": {"cell": {"a": 10.447, "b": 7.096, "c": 6.952, "beta": 131.37}, "sites": [["Ag", "4c", 0.1927, 0, 0.207], ["Sr", "2a", 0, 0.4992, 0], ["Ge", "2b", 0, 0.0142, 0.5], ["Se", "4c", 0.1662, 0.8131, 0.8604], ["S", "4c", 0.1661, 0.1918, 0.4793]], "relaxed_in": "r²SCAN", "starting_structure": "a calculated one from the Open Quantum Materials Database"}, "values": {"mean_charges_e": {"Ag": 0.35, "Sr": 1.59, "Ge": 1.23, "Se": -0.81, "S": -0.94}, "mean_basin_volumes_Å3": {"Ag": 21.5, "Sr": 20.2, "Ge": 13.6, "Se": 30.7, "S": 27.6}}, "ground_state": {"method": "r²SCAN", "program": "our DFT code", "energy_above_hull_meV_per_atom": 8, "magnetic_order": "none"}, "run_times": {"this_property": ["Our DFT code, r²SCAN single point with Bader charges (8 atoms, 192 k-points): 30 s on 4 vCPUs (AMD EPYC)."]}}